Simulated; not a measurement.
{"formula": "LiBr·H2O", "space_group": "Cmcm", "property": "barrier to an ion's migration", "of": {"ion": "H", "charge": 1, "mechanism": "vacancy", "path": "the easiest"}, "method": {"name": "r²SCAN in a supercell, on paths from nudged elastic bands in the learned potential PET-MAD", "program": "The DFT code, with UPET 0.3.1 and ASE 3.30 for the paths", "known_error": "Vacancies of H weren't tested against measurements, but plain r²SCAN missed 15 measured barriers of other atoms' vacancies by 0.12 eV on average."}, "notes": ["The barrier is the least energy, above the lowest form of one isolated vacancy, at which the hops that were found join into an endless path. The energy to make the vacancy, its binding to other defects, and zero-point motion are left out.", "The potential's own figures, the hops' lengths and the size corrections come from structures that the learned potential PET-MAD relaxed and DFT didn't. The potential was trained on r²SCAN, and has no notion of charge.", "Each energy has its own size correction, for the strain between the defect and its periodic copies, which the potential finds in a cell of 320 atoms.", "For such a defect a potential can be much farther from DFT than for a simple ion in a salt.", "The search follows a limited number of forms and hops, and can miss a lower path.", "Fixed settings of the search for hops, unless a run says otherwise: BFGS relaxes the defect's forms to 0.015 eV/Å or for 150 steps, whichever comes first. Each hop is first relaxed halfway along, in up to 5 of the roomiest ways past the atoms in between. Only hops that may bear on a barrier, and a few more, get a band, by one of those ways. Another way gets one only if its middle lies below that band's top, so a lower way can be missed. A band starts with 5 to 9 images between its ends, and has springs of 1 eV/Å² and the improved tangent. FIRE moves it to 0.3 eV/Å or for 25 steps, and then, with its top image climbing and looser limits for the others, to 0.04 eV/Å or for 80 steps. A band that passes a resting place is split there. A top image that hasn't settled is then moved on its own, by BFGS. A hop is given up if its ends relax to other places, if over 0.12 eV/Å is left on its top image, or if an atom jumps over 2.2 Å between images. In a larger cell BFGS relaxes each form and saddle to 0.01 eV/Å or for 110 steps, with a saddle kept from moving along its unstable mode, or along its band if none is found. It counts as lost there if its fastest atom's distance to one of its 4 nearest neighbours changes by over 0.3 Å. Any band still running 120 minutes into the search is stopped, and so is any relaxation at 180 minutes.", "Fixed settings of the denser bands in PET-MAD: up to 12 hops that still have no saddle, and may decide the easiest path or the barrier that was asked for, get such bands from two starts, and keep the lower. Those have 7 to 35 images between their ends, whatever number the run has set, and springs of 5 eV/Å². FIRE moves them whole for up to 250 steps, and only then do their top images climb, by BFGS. They are given up 220 minutes into the search, and in this potential the search's other two limits on time are 180 minutes longer than usual.", "Fixed settings of DFT's correction of a hop: it takes up to 10 quasi-Newton steps, which start from the potential's force constants and move no atom over 0.2 Å. They end once the next is predicted to change the energy by under 0.02 eV, or 0.06 after the last that is allowed, and that change is added. A saddle whose first forces reach 0.15 eV/Å (rms) is also tested by a step off it, if any step is left.", "The remaining notes are on the crystal's structure and ground state.", "The gap in r²SCAN is typically 20 to 30% too narrow, by our tests."], "values": {"barrier_eV": 0.27, "path_crosses_the_crystal": "along a", "hops_calculated_in_DFT": [{"between": "the spread-out vacancy and the plain vacancy", "atoms_move_by_Å": [1.15, 1.11], "saddle_above_the_lowest_form_eV": 0.27}, {"between": "the plain vacancy and the plain vacancy", "length_Å": 1.53, "direction": "along a", "saddle_above_the_lowest_form_eV": 0.27}], "energy_above_the_lowest_form_eV": {"the spread-out vacancy": 0.0, "the plain vacancy": 0.27}, "size_correction_in_the_barrier_eV": 0.04, "by_the_learned_potential_alone": {"barrier_eV": 0.15, "energies_along_the_limiting_hop_without_size_correction_eV": [0.0, 0.05, 0.09, 0.11, 0.09, 0.08, 0.07], "limiting_hop_bows_by_Å": 0.0}}, "structure": {"cell": {"a": 8.062, "b": 7.97, "c": 7.898}, "sites": [["Li", "4a", 0, 0, 0], ["Li", "4c", 0, 0.3068, 0.25], ["O", "8f", 0, 0.2573, -0.0013], ["H", "16h", 0.0946, 0.3056, 0.5614], ["Br", "8g", 0.2432, 0.0258, 0.25]], "relaxed_in": "r²SCAN", "starting_structure": "a measured one from the Crystallography Open Database"}, "ground_state": {"method": "r²SCAN", "program": "dft", "energy_above_hull_meV_per_atom": 0, "magnetic_order": "none"}, "notes_on_the_results": {"notes": ["The supercell has 80 atoms and repeats every 11.2 Å, with the crystal's lattice held. The vacancy is made by removing H⁺, against a uniform background charge. That sets only the whole cell's charge, and a real vacancy may take another.", "As the potential relaxes it, without DFT, the vacancy is spread out, with 2 H atoms off their sites in place of 3, whose sites span 5.71 Å. It is 0.12 eV higher on a single site.", "The potential, which knows no charge, moves atoms of another element by over 0.7 Å, so DFT also started the charged vacancy without that move. The two starts ended differently. At its last step, settled or not, the one without the move lay 0.24 eV above the lowest form in r²SCAN.", "The limiting hop runs uphill nearly all the way, so the barrier is the vacancy's own energy at its upper end, from which it has next to no barrier against falling back.", "Where the potential has the limiting hop's saddle, the H that moves farthest has 1 O at 0.98 Å and 1 H at 1.55 Å (of the other atoms the nearest is Li, at 2.52 Å). It starts from between two sites, and on the one that it reaches, its nearest O in the perfect crystal is 1 at 0.98 Å. If its nearest O at the saddle had stayed where it is in the perfect crystal, it would be 1.21 Å away.", "The vacancy and the saddle were both started with a spin, and ended with none.", "On the potential's vacancy and saddle, r²SCAN found forces of 0.07 eV/Å (rms). Relaxing them in r²SCAN moved atoms by up to 0.09 Å. That took 1 step for the vacancy and 1 step for the saddle.", "Of 16 candidate hops, the potential has a finished band for 12. The search dropped 2 of the 16 beforehand, for lying over about 5 eV halfway or for sliding to another resting place. With no correction for the cell's size, it has the limiting hop's top at 0.11 eV. The lowest hops that this calculation left to the potential are one from the plain vacancy to the plain vacancy, of 3.25 Å in the bc plane, with its top at 0.69 eV; one from the plain vacancy to the plain vacancy, of 3.59 Å, at 0.71 eV; one from the spread-out vacancy to the spread-out vacancy, in which 5 atoms move, but not in step, by 3.25, 1.15, 1.15, 1.11 and 1.11 Å, at 0.71 eV. Those with no finished band include one from the plain vacancy to the plain vacancy, of 4.71 Å in the ab plane, whose roughly relaxed middle lies at 1.43 eV.", "By the potential alone, on structures that it relaxed and with its size corrections, joining hops into one network in the ab plane takes 0.52 eV more than its own easiest path.", "Joining hops into one network in all three directions takes 0.96 eV, by a calculation that rests partly on structures which only the potential relaxed.", "In the supercell the potential has 0.11 eV for the saddle that limits its own easiest path, and on the same structures, with no atom moved, a second potential, PET-OMat, has 0.20 eV."]}, "run_times": {"this_property": ["The learned potential PET-MAD, relaxations and nudged elastic bands for a vacancy's hops, then single points of the smaller cell in PET-OMat (79 atoms, at least 12 paths, minima and saddles relaxed again with 319 atoms): 77 min on 16 vCPUs (AMD EPYC).", "The learned potential PET-MAD, finite-difference Hessian to precondition DFT's steps, 5 runs (79 atoms): 90 s to 1.7 min each on 4 vCPUs (AMD EPYC), summing to 8.3 min.", "r²SCAN single point, 13 runs (79 atoms, 1 k-point, spin-polarised, charged cell): 20 to 29 s each on 4 vCPUs (AMD EPYC), summing to 5.1 min.", "Together these used 22 vCPU-hours."]}}